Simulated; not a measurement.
{"formula": "SnSeS", "space_group": "P3m1", "property": "point defect", "of": {"defect": "N on Se's site"}, "method": {"name": "HSE06 supercell at one k-point, with the atoms held where r²SCAN+rVV10 left them after a search in PBEsol, and corrected for its size", "program": "VASP 6.6.1, with our DFT code for the band gap and the permittivities, and pydefect 0.10.1 for the correction"}, "notes": ["Charges from +3 to −1 were calculated, in a supercell of 54 atoms whose images lie 11.2 Å apart. There, at one mean-value k-point, away from Γ, VASP relaxed 15 defect structures with PBEsol, and then, with r²SCAN+rVV10, the best at each charge that the defect held. A relaxation stops, often at its first step in the second functional, once it is predicted to gain under 4 meV more in the first or 8 meV in the second, and that gain is counted. One that runs out of steps may have up to 50 meV left. The size correction (after Kumagai and Oba) uses a static permittivity of 6.7 to 19.0 by axis.", "The remaining notes are on the crystal's structure and ground state.", "The gap in r²SCAN+rVV10 is typically 20 to 30% too narrow, by our tests.", "With spin–orbit coupling a gap in r²SCAN+rVV10 is usually too narrow, so it needn't be nearer the real one than the gap without."], "caution": "Some of these results are doubtful; see the notes after them.", "structure": {"cell": {"a": 3.744, "c": 6.097}, "sites": [["Sn", "1a", 0, 0, 0], ["Se", "1b", "1/3", "2/3", 0.2611], ["S", "1c", "2/3", "1/3", 0.7624]], "relaxed_in": "r²SCAN+rVV10", "starting_structure": "a calculated one from the Materials Project"}, "values": {"stable_charges": null, "transition_levels": null}, "ground_state": {"method": "r²SCAN+rVV10", "program": "our DFT code", "energy_above_hull_meV_per_atom": 14, "magnetic_order": "none"}, "notes_on_the_results": {"notes": ["VASP then ran HSE06 on five of the defect's structures and on the perfect cell, with the atoms held. Those are the states that were stable in r²SCAN or might become so, and the hybrid hasn't tested any other charge. The valence-band top is the perfect cell's highest level, moved by r²SCAN's step from its k-point to the true top, and the gap of 1.6 eV is HSE06's by our DFT code. These values leave out spin–orbit coupling, which narrows the ground state's gap by 0.12 eV.", "Its levels in HSE06 aren't settled, since not every run finished soundly.", "Counting from the valence-band top, the study from r²SCAN+rVV10's energies, in the same gap, has (+2/0) at 0.19 eV; (0/−1) at 0.87 eV. Not all of that study's levels are settled.", "These further numbers aren't settled. By HSE06's own states, at +2, +1, 0 and −1, (+2/0) lies 0.34 eV above the valence-band top, and (0/−1) lies 0.68 eV below the conduction-band bottom.", "The remaining notes are on the crystal's structure and ground state.", "Another structure of this formula, one from OQMD in space group Pmn2_1, lies 9 meV per atom below the crystal."], "on_the_method": {"known_error": "Only two deep acceptors' levels were checked, which were 0.06 and 0.13 eV deeper than measured."}}, "run_times": {"this_property": ["Our DFT code, r²SCAN single point, 2 runs (3 atoms): 6 s (144 k-points) and 11 s (600 k-points) on 4 vCPUs (AMD EPYC).", "Our DFT code, r²SCAN single point with band energies, 3 runs (3 atoms, 144 k-points): from 6 s (bands at 35 k-points) to 8 s (bands at 127 k-points) on 4 vCPUs (AMD EPYC), summing to 20 s.", "Our DFT code, HSE06 single point with band energies (3 atoms, 243 k-points, bands at 5 k-points): 41 s on 16 vCPUs (Intel Xeon).", "Our DFT code, r²SCAN single point with band energies (3 atoms, 288 k-points, bands at 4 k-points): 4 s on 4 vCPUs (Intel Xeon).", "Our DFT code, r²SCAN DFPT Γ-point phonons, permittivity and Born charges with their ground state (3 atoms, 243 k-points, further k-points of its own for the field's response): 44 s on 4 vCPUs (Intel Xeon).", "pydefect, finite-size charge corrections, 19 runs: 2 to 3 s each on 4 vCPUs, summing to 42 s.", "Its runs, timed or not, include those on the perfect crystal, and the semilocal search for the defect's structures."]}}